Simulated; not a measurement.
{"formula": "Ge4Se3S", "space_group": "P-1", "property": "a dopant's or impurity's charge states, levels and formation energy", "of": {"defect": "C on S's site"}, "series": ["Guests on S's site in Ge4Se3S (P-1)", "C on S's site in different crystals"], "results": {"r²SCAN+rVV10": {"method": {"name": "r²SCAN+rVV10 supercell at one k-point, searched from several starting structures in PBEsol, corrected for its size, and set against HSE06's band edges, with the energies of the states that are stable or nearly so from a larger supercell of 144 atoms at four k-points", "program": "VASP 6.6.1 for the supercells and the alignment of the band edges, and our DFT code for the host's permittivities, gap in HSE06 and competing phases, with our own scripts for the search, the relaxations and the size correction", "known_error": "As it's run here, against 16 measured levels of s and p elements on a site (12 in Si or Ge), this method was 0.09 eV off on average, or 7% of the gap (34% at worst), where guessing mid-gap is 31% off. That passed our mark. It gave no value for 2 more. The tests of the method as it's run here weren't blind: the calculation, and our rules for which values count, were refined after results on those cases had been seen, though nothing was fitted to them. Formation energies were checked only for 8 interstitial 3d metals in Si, and were 0.43 eV (16%) from measured ones on average, and mostly too low.", "formation_energies": "They are VASP's, all raised by 0.06 eV, which is our DFT code's difference from it on single points at a charge of −2, each with its own elements. That is because VASP's PAW files here are lighter."}, "values": {"host_band_gap_in_HSE06_eV": 1.46, "stable_charges": [0, -2], "further_charges_may_be_stable": true, "transition_levels": [{"charges": "0/-2", "above_valence_band_eV": 0.26, "below_conduction_band_eV": 1.19}], "formation_energy_with_fermi_level_at_valence_band_top_eV": {"0": 3.54, "-1": 3.83, "-2": 4.07}, "formation_energy_with_fermi_level_in_mid_gap_eV": 2.62, "growth_for_these_energies": {"favours_the_defect": "most", "chemical_potentials_from_elements_at_0_K_eV": {"C": 0.0, "S": -0.6}, "in_equilibrium_with": ["the phases into which the crystal would decompose, in its place", "elemental C", "elemental Ge", "solid GeS₂ from the Materials Project"]}}, "bader_charges": {"method": "Bader's partition of r²SCAN+rVV10's density in our DFT code, on VASP's structures and spins, in units of e. They are usually much smaller than formal charges.", "by_the_cell's_charge": {"0": {"guest": -1.3, "atom_that_it_replaces": -0.86, "nearest_neighbours": [{"element": "Ge", "count": 3, "mean_charge": 0.84, "in_the_perfect_crystal": 0.74}]}, "−2": {"guest": -1.52, "atom_that_it_replaces": -0.86, "nearest_neighbours": [{"element": "Ge", "count": 4, "mean_charge": 0.73, "in_the_perfect_crystal": 0.74}]}}}, "second_code": {"method": "Our DFT code repeated the stable states in r²SCAN+rVV10 as single points on VASP's structures and spins, with its own PAW files and its own energies of the elements. It then searched each for a lower electronic state, with the spin free and the atoms held. The structures, the band edges, any change in a larger supercell and any hydrogen-like estimate are taken from the first calculation, so those aren't checked.", "levels_above_valence_band": {"(0/−2)": {"VASP_eV": 0.26, "dft_eV": 0.29, "difference_as_percent_of_the_gap": 1.9}}, "formation_energy_from_the_elements_in_mid_gap": {"VASP_eV": 3.15, "dft_eV": 3.22, "difference_as_percent": 2.0}, "search_by_charge": {"0": "It found no state more than 0.05 eV lower.", "−2": "It found no state more than 0.05 eV lower."}}}, "HSE06": {"method": {"name": "HSE06 supercell at one k-point, with the atoms relaxed from where r²SCAN+rVV10 left them after a search in PBEsol, and corrected for its size, with r²SCAN+rVV10's changes of energy in a larger supercell of 144 atoms at four k-points", "program": "Our DFT code, after the semilocal runs in VASP 6.6.1, with our own scripts for the search, the relaxations and the size correction", "known_error": "As it's run here, against 18 measured levels of s and p elements on a site (13 in Si or Ge), this method was 0.08 eV off on average, or 9% of the gap (36% at worst), and mostly too high, where guessing mid-gap is 32% off. That passed our mark. The tests of the method as it's run here weren't blind: the calculation, and our rules for which values count, were refined after results on those cases had been seen, though nothing was fitted to them."}, "values": {"host_band_gap_eV": 1.46, "stable_charges": [0, -1, -2], "further_charges_may_be_stable": true, "transition_levels": [{"charges": "0/-1", "above_valence_band_eV": 0.31, "below_conduction_band_eV": 1.16, "doubt": "One of its states may have a widely spread carrier, so it is less sure"}, {"charges": "-1/-2", "above_valence_band_eV": 0.39, "below_conduction_band_eV": 1.07, "doubt": "Its hole may be widely spread, which in so small a cell makes it too deep"}]}}, "DD-RSH-CAM": {"method": {"name": "DD-RSH-CAM supercell at one k-point, with the atoms relaxed from where r²SCAN+rVV10 left them after a search in PBEsol, and corrected for its size, with r²SCAN+rVV10's changes of energy in a larger supercell of 144 atoms at four k-points", "program": "Our DFT code, after the semilocal runs in VASP 6.6.1, with our own scripts for the search, the relaxations and the size correction", "known_error": "As it's run here, against 16 measured levels of s and p elements on a site (13 in Si or Ge), this method was 0.10 eV off on average, or 10% of the gap (42% at worst), and mostly too high, where guessing mid-gap is 31% off. That passed our mark. It gave no value for 2 more. The tests of the method as it's run here weren't blind: the calculation, and our rules for which values count, were refined after results on those cases had been seen, though nothing was fitted to them."}, "values": {"host_band_gap_eV": 1.41, "stable_charges": [0, -1, -2], "further_charges_may_be_stable": true, "transition_levels": [{"charges": "0/-1", "above_valence_band_eV": 0.2, "below_conduction_band_eV": 1.21, "doubt": "One of its states may have a widely spread carrier, so it is less sure"}, {"charges": "-1/-2", "above_valence_band_eV": 0.45, "below_conduction_band_eV": 0.96, "doubt": "Its hole may be widely spread, which in so small a cell makes it too deep"}]}}}, "agreement": "The functionals r²SCAN+rVV10, HSE06 and DD-RSH-CAM agree that this defect can turn negative (an acceptor level), but not on its charges: in r²SCAN+rVV10 it is stable at a charge of 0 and −2; in HSE06 and DD-RSH-CAM at 0, −1 and −2. A level counts here however deep it is, and needn't dope the crystal. Further charges may be stable in each. Of the levels that can be compared, (0/−1) differs most: HSE06 and DD-RSH-CAM put it 21% and 14% of the way up their gaps, and differ by 7% of the gap. These results aren't independent: the hybrids start from r²SCAN+rVV10's structures and spins, or from each other's, and try no other charge, and r²SCAN+rVV10 takes HSE06's band edges.", "formation_energy_from_the_elements_in_mid_gap": {"about": "The guest comes from its element at 0 K, and any atom that it replaces returns to its own, so no compound limits their chemical potentials. The Fermi level is in the middle of HSE06's gap, and each method has its own lowest charge there. The elements have r²SCAN's structures and magnetic orders in each method, but for weak moments and moves worth under 0.05 eV, and any change that r²SCAN found in a larger supercell is added in each. Unless it's noted otherwise, the r²SCAN and rev-vdW-DF2 values are VASP's, shifted by our DFT code's difference from it on single points in r²SCAN. The HSE06 value comes from the same code and supercells as its levels, with no dispersion forces. The rev-vdW-DF2 value comes from single points in VASP on r²SCAN's structures and spins, at each charge within 0.5 eV of the lowest in r²SCAN. HSE06's and rev-vdW-DF2's formation energies haven't been checked against measurements.", "r²SCAN+rVV10": {"program": "VASP, shifted towards our DFT code", "charge": -2, "energy_eV": 3.22}, "HSE06": {"program": "our DFT code", "charge": -2, "energy_eV": 3.35, "by_charge_with_fermi_level_at_valence_band_top_eV": {"0": 4.12, "−1": 4.42, "−2": 4.82}}, "rev-vdW-DF2": {"program": "VASP, shifted towards our DFT code", "charge": -2, "energy_eV": 3.35}, "agreement": {"on_the_sign": "they agree", "spread_eV": 0.13, "spread_as_percent_of_the_mean_size": 4}}, "explaining_quantities": {"about": "These are for the first supercell, and the charges that came out stable, except those whose energy is only an estimate. Each functional relaxes from the last one's structure, and stops once it's predicted to gain under 8 meV more (16 in r²SCAN, after its first step), so distances may be a few hundredths of an Å off its own minimum, or still the last one's. One k-point can split bonds that should be equal, by as much as 6% for a soft centre in a narrow gap, and so a splitting of that size doesn't show a real distortion. A guest's move off its site may be false too. Orbitals are Kohn–Sham ones at the supercell's one k-point, which misses the band edges, and count from that functional's own valence-band top with no correction for the cell's charge, so they aren't transition levels. The nearest atoms needn't all be bonded.", "host_band_edges_on_r²SCAN+rVV10's_structure_with_the_mean_potentials_aligned": {"r²SCAN+rVV10": {"valence_band_top_eV": 0.0, "conduction_band_bottom_eV": 1.1}, "HSE06": {"valence_band_top_eV": -0.16, "conduction_band_bottom_eV": 1.3}}, "host_static_permittivity_in_r²SCAN_principal_values": [17.0, 17.6, 21.9], "r²SCAN+rVV10": {"moments_and_shares": "within VASP's atomic spheres", "nearest_atoms_of_the_replaced_atom_Å": {"Ge": [2.44, 2.44, 2.44]}, "by_charge": {"0": {"nearest_atoms_Å": {"Ge": [1.83, 2.01, 2.02]}, "guest_off_its_site_Å": 0.44, "largest_move_of_a_host_atom_Å": 0.92, "the_cell's_moment_μB": 0, "highest_filled_orbital": {"eV": -0.13, "percent_on_the_guest": 3}, "lowest_empty_orbital": {"eV": 1.06, "percent_on_the_guest": 15}}, "-2": {"nearest_atoms_Å": {"Ge": [2.02, 2.04, 2.06, 2.07]}, "guest_off_its_site_Å": 0.28, "largest_move_of_a_host_atom_Å": 1.5, "the_cell's_moment_μB": 0, "highest_filled_orbital": {"eV": -0.04, "percent_on_the_guest": 5}, "lowest_empty_orbital": {"eV": 1.25, "percent_on_the_guest": 0}}}}, "HSE06": {"moments_and_shares": "Hirshfeld's and Voronoi's, in our DFT code", "nearest_atoms_of_the_replaced_atom_Å": {"Ge": [2.43, 2.43, 2.43]}, "by_charge": {"0": {"nearest_atoms_Å": {"Ge": [1.81, 2.01, 2.01]}, "guest_off_its_site_Å": 0.43, "largest_move_of_a_host_atom_Å": 0.95, "the_cell's_moment_μB": 0, "highest_filled_orbital": {"eV": -0.12, "percent_on_the_guest": 3}, "lowest_empty_orbital": {"eV": 1.59, "percent_on_the_guest": 12}}, "-1": {"nearest_atoms_Å": {"Ge": [2.03, 2.04, 2.05, 2.05]}, "guest_off_its_site_Å": 0.31, "largest_move_of_a_host_atom_Å": 1.48, "the_cell's_moment_μB": 1, "moment_on_the_guest_μB": 0.08, "highest_filled_orbital": {"eV": -0.02, "percent_on_the_guest": 4}, "lowest_empty_orbital": {"eV": 0.29, "percent_on_the_guest": 7}}, "-2": {"nearest_atoms_Å": {"Ge": [2.02, 2.03, 2.05, 2.06]}, "guest_off_its_site_Å": 0.31, "largest_move_of_a_host_atom_Å": 1.51, "the_cell's_moment_μB": 0, "highest_filled_orbital": {"eV": -0.02, "percent_on_the_guest": 6}, "lowest_empty_orbital": {"eV": 1.65, "percent_on_the_guest": 1}}}}, "DD-RSH-CAM": {"moments_and_shares": "Hirshfeld's and Voronoi's, in our DFT code", "nearest_atoms_of_the_replaced_atom_Å": {"Ge": [2.44, 2.44, 2.44]}, "by_charge": {"0": {"nearest_atoms_Å": {"Ge": [1.82, 2.01, 2.01]}, "guest_off_its_site_Å": 0.44, "largest_move_of_a_host_atom_Å": 0.94, "the_cell's_moment_μB": 0, "highest_filled_orbital": {"eV": -0.11, "percent_on_the_guest": 3}, "lowest_empty_orbital": {"eV": 1.51, "percent_on_the_guest": 13}}, "-1": {"nearest_atoms_Å": {"Ge": [2.03, 2.04, 2.05, 2.05]}, "guest_off_its_site_Å": 0.32, "largest_move_of_a_host_atom_Å": 1.47, "the_cell's_moment_μB": 1, "moment_on_the_guest_μB": 0.07, "highest_filled_orbital": {"eV": -0.01, "percent_on_the_guest": 4}, "lowest_empty_orbital": {"eV": 0.38, "percent_on_the_guest": 6}}, "-2": {"nearest_atoms_Å": {"Ge": [2.01, 2.03, 2.05, 2.06]}, "guest_off_its_site_Å": 0.31, "largest_move_of_a_host_atom_Å": 1.5, "the_cell's_moment_μB": 0, "highest_filled_orbital": {"eV": 0.0, "percent_on_the_guest": 5}, "lowest_empty_orbital": {"eV": 1.6, "percent_on_the_guest": 1}}}}}, "structure": {"host": {"relaxed_in": "r²SCAN+rVV10", "relaxed_by": "our DFT code", "cell": {"a": 5.879, "b": 5.879, "c": 11.485, "alpha": 101.76, "beta": 102.22, "gamma": 100.71}, "sites": [["Ge", "2i", 0.1277, 0.246, 0.1248], ["Ge", "2i", 0.2418, 0.616, 0.6208], ["Ge", "2i", 0.2437, 0.8702, 0.3798], ["Ge", "2i", 0.3627, 0.2547, 0.8678], ["Se", "2i", 0.2075, 0.697, 0.1512], ["Se", "2i", 0.2975, 0.8064, 0.8498], ["Se", "2i", 0.3033, 0.2989, 0.3545], ["S", "2i", 0.1889, 0.2112, 0.6502]], "starting_structure": "an ordered model of a disordered alloy, made by putting other elements into a structure from the Materials Project or the Crystallography Open Database and relaxing it with the learned potential PET-OMat"}, "defect_in_r²SCAN+rVV10": {"supercell_vectors_Å": [[-11.759, 0.017, -0.021], [3.539, -2.952, -10.849], [-3.71, -11.548, 0.007]], "the_16_nearest_atoms_from_the_guest_by_charge_Å": {"0": [["Ge", 0.96, -0.78, 1.35], ["Ge", 0.21, 1.94, -0.49], ["Ge", -1.87, -0.57, -0.49], ["Se", -2.61, -0.26, 1.98], ["Se", -0.18, 2.64, 1.98], ["Se", -1.95, -3.18, -0.21], ["Se", 0.91, -3.08, 1.96], ["Se", 2.78, 2.55, -0.19], ["Ge", -1.7, 1.53, -3.01], ["Se", 3.2, -0.27, 2.0], ["Ge", 1.71, -1.46, -3.07], ["Se", 1.65, 1.07, -3.36], ["S", -0.67, -1.84, -3.41], ["Ge", 3.89, -0.68, -0.56], ["Ge", 1.44, -3.73, -0.63], ["Se", -3.12, 2.6, -0.17]], "-2": [["Ge", 1.04, -0.88, -1.49], ["Ge", 0.44, -0.35, 1.96], ["Ge", 0.04, 2.04, -0.3], ["Ge", -2.0, -0.41, -0.28], ["Se", -2.69, -0.19, 2.28], ["S", -0.96, -1.69, -2.96], ["Se", -0.23, 2.71, 2.27], ["Se", 1.52, 1.32, -3.0], ["Ge", -1.84, 1.62, -2.79], ["Ge", 3.69, -0.52, -0.18], ["Se", 0.76, -2.94, 2.18], ["Se", -2.14, -3.07, 0.05], ["Ge", 1.24, -3.53, -0.25], ["Se", 2.67, 2.67, 0.06], ["Se", 3.05, -0.16, 2.22], ["Se", -3.19, 2.69, 0.19]]}}}, "notes": {"on all the methods": ["Charges from 0 to −2 were calculated, in a supercell of 64 atoms whose images lie 11.8 Å apart. There, at one mean-value k-point, away from Γ, VASP relaxed 51 defect structures with PBEsol, and then, with r²SCAN+rVV10, the best at each charge that the defect held. A relaxation stops, often at its first step in the second functional, once it is predicted to gain under 4 meV more in the first or 8 meV in the second (16 after its first step), and that gain is counted. One that runs out of steps may have up to 50 meV left. The size correction (after Kumagai and Oba) uses a static permittivity of 17 to 22 by axis. Of the structures in PBEsol, 28 began from random distortions, at charges of 0, −1 and −2. Where PBEsol left other forms near the best there, the lowest few were relaxed in r²SCAN+rVV10 too. Last, two in PBEsol began from the best structure of a nearby charge. That stage, with its finds carried to nearby charges, lowered the first supercell's own state by 0.24 eV at 0.", "No run was made at a positive charge, since the search stops where PBEsol shows no level of the defect's own for more holes, so such a state isn't ruled out.", "Only the nearest neighbours are listed, so longer bonds may be left out.", "Every value leaves out spin–orbit coupling, which in r²SCAN+rVV10 hardly changes the host's gap.", "The host was relaxed with its symmetry kept. On a coarser k-mesh that both codes took, VASP's gap with the supercell's PAW files differs from our DFT code's in HSE06 by −0.006 eV (−0.4%), and in DD-RSH-CAM by +0.026 eV (+1.8%).", "DD-RSH-CAM's share of exact exchange comes from the electronic permittivity in r²SCAN, and wasn't made self-consistent. Fitted to the screening in the random-phase approximation on r²SCAN's bands, its inverse range is 1.24 Å⁻¹.", "The search can still miss a lower structure. In 91 settled defects of a random sample, twelve further random starting structures at each charge that they held lowered the least energy at some Fermi level by over 0.1 eV in 11, in r²SCAN's first supercell. The median of those falls was 0.4 eV (17% of the gap), and the largest 1.9 eV. Counting unstable charges too, 27 of 424 states fell by over 0.1 eV. This record's values include no such further random structures.", "At a charge of 0, the stage with random starts replaced the search's earlier state, for a gain of under 0.5 eV. That earlier state didn't go on to any larger supercell or hybrid, where it could be the lower. ", "To scale any error here, 0.1 eV is 6.9% of this crystal's gap in HSE06. The tests and other runs of ours that the methods' notes cite mostly used earlier builds of the programs."], "on r²SCAN+rVV10": ["Aligned by the mean electrostatic potential, HSE06's valence-band top lies 0.16 eV below r²SCAN+rVV10's, and its conduction-band bottom 0.19 eV above r²SCAN+rVV10's, whose gap is 1.10 eV with the supercell's settings. Unless it is said below, a deep level stays put while those edges move, so its depth changes by that edge's shift.", "With r²SCAN+rVV10, VASP also relaxed the states that are stable or nearly so in a larger supercell, of 144 atoms whose images lie 15.6 Å apart, and corrected them likewise. That changed their energies by +0.02 eV at 0, −0.01 eV at −1 and +0.05 eV at −2. In that cell they and the perfect crystal were last relaxed with four k-points in place of one, which by itself changed their energies by up to 0.02 eV, except that a state with a trapped or a widely spread carrier kept one, and takes that change from a state without it. The results include those changes, while the structures and the relaxation that follows a capture are the first cell's. Any other charge takes the change of the nearest one that was repeated. Counting from the valence-band top, the first cell alone gave (0/−2) at 0.25 eV.", "The level (0/−2) takes more than one electron at once, but there the charge −1 lies 0.02 eV higher, so near that a negative U isn't shown.", "At a charge of −2, it has 4 Ge at 2.02 to 2.07 Å, where S had 3 Ge at 2.44 Å, and lies 0.3 Å off the site, and one Ge atom has moved 1.5 Å towards the defect's site. At a charge of 0, it has 3 Ge at 1.83 to 2.02 Å, where S had 3 Ge at 2.44 Å, and lies 0.4 Å off the site, and one Ge atom has moved 0.9 Å towards the defect's site.", "These energies put the crystal 31 meV per atom above its competing phases of other formulas, so it is taken as level with them, which narrows the chemical potentials' range or fixes them.", "The following capture's numbers are only for information, and aren't settled, since a carrier has a wide orbital, which so small a cell confines. At a charge of 0 the defect can capture an electron from the conduction-band bottom, which frees 1.17 eV. The atoms then move, by 16.0 amu^½ Å in mass-weighted distance. Any error in HSE06's gap passes into these energies. This capture is at the level (0/−1), 0.28 eV above the valence-band top and 1.17 eV below the conduction-band bottom. That isn't among the levels above, since the state at a charge of −1 misses being stable by 0.02 eV where it comes nearest. In that state, with one unpaired electron, it has 4 Ge at 2.04 to 2.06 Å, where S had 3 Ge at 2.44 Å, and lies 0.3 Å off the site, and one Ge atom has moved 1.5 Å towards the defect's site.", "The chemical potentials rest on energies at 0 K in r²SCAN+rVV10, by our DFT code, of the elements, the host and any competing phases, each relaxed within its symmetry and searched for lower magnetic states in small cells. Those phases were picked from lists of known and predicted crystals by earlier calculations and learned potentials' estimates, so one may have been missed. Unmeasured cells that seem to be only the host with a little of the guest weren't counted."], "on HSE06": ["Our DFT code then relaxed the perfect cell and four of the defect's structures in HSE06, on the same lattice but without dispersion forces. The perfect cell's atoms moved by up to 0.02 Å, which gained 0.02 eV, and the defect's structures were given the same moves beforehand. The valence-band top and the gap of 1.47 eV are HSE06's by our DFT code for the crystal's own cell, whose atoms were relaxed likewise, but on a k-mesh and with its symmetry kept. That widened the gap by 0.01 eV.", "A carrier is widely spread in the hybrid. In so small a cell such a hole's exchange with itself and the size correction tend to make its level too deep, and it may really be shallow.", "At each structure's end our DFT code searched for a lower electronic state, with the net spin free. The atoms were held in that search, so it can miss a state that is lower only once they have moved. For the states that count it found none more than 0.03 eV lower.", "With r²SCAN+rVV10, VASP also relaxed the states that are stable or nearly so in a larger supercell, of 144 atoms whose images lie 15.6 Å apart, and corrected them likewise. That changed their energies by +0.02 eV at 0, −0.01 eV at −1 and +0.05 eV at −2. In that cell they and the perfect crystal were last relaxed with four k-points in place of one, which by itself changed their energies by up to 0.02 eV, except that a state with a trapped or a widely spread carrier kept one, and takes that change from a state without it. HSE06 wasn't run in that cell, and its energies at those charges are given the same changes. Any other charge takes the change of the nearest one that was repeated.", "As the Fermi level rises through the gap, the defect's charge goes from 0 to −1, then −2. (0/−1) lies 0.31 eV above the valence-band top and 1.16 eV below the conduction-band bottom. (−1/−2) lies 0.39 eV above the valence-band top and 1.07 eV below the conduction-band bottom. No positive state was found to be stable in the gap.", "Counting from the valence-band top, the study from r²SCAN+rVV10's energies, in HSE06's gap of 1.46 eV on r²SCAN's structure, has (0/−2) at 0.26 eV.", "At a charge of −2, it has 4 Ge at 2.02 to 2.06 Å, where S had 3 Ge at 2.43 Å, and lies 0.3 Å off the site, and one Ge atom has moved 1.5 Å towards the defect's site. At a charge of −1, with one unpaired electron, it has 4 Ge at 2.04 Å, where S had 3 Ge at 2.43 Å, and lies 0.3 Å off the site, and one Ge atom has moved 1.5 Å towards the defect's site. At a charge of 0, it has 3 Ge at 1.81 to 2.01 Å, where S had 3 Ge at 2.43 Å, and lies 0.4 Å off the site, and one Ge atom has moved 1.0 Å towards the defect's site.", "The defect's own relaxation in HSE06 gained 0.02 eV at 0, 0.02 eV at −1 and 0.02 eV at −2. At a charge of −1 a carrier has a wide orbital, which in so small a cell gains up to 0.09 eV too much by exchange with itself, so it may be bound that much less.", "The following capture's numbers are only for information, and aren't settled, since a carrier has a wide orbital, which so small a cell confines. At a charge of −1 the defect can capture an electron from the conduction-band bottom, which frees 1.07 eV. The atoms then move, by 4.8 amu^½ Å in mass-weighted distance, and give 0.11 eV to phonons, so the emission peaks at 0.96 eV. Of that relaxation, 0.05 eV is the correction for the cell's size, mostly for the ions' polarisation beyond it. The motion and its forces are only those within the cell. They relax too little within the cell for the phonons' energy to be told from noise, but by a classical estimate the band is 0.18 eV wide at half its height at 300 K. As it came, that energy is 23 meV, for a Huang–Rhys factor of 4.9, which is only for information. The two states' parabolas cross 2.0 eV up, which is the classical barrier to capture without light. Any error in HSE06's gap passes into these energies.", "The charge −1 is stable by only 0.04 eV, which is within this method's error, so it may not be stable at all."], "on DD-RSH-CAM": ["Our DFT code then relaxed the perfect cell and four of the defect's structures in DD-RSH-CAM, on the same lattice but without dispersion forces. The perfect cell's atoms moved by up to 0.02 Å, which gained 0.01 eV, and the defect's structures were given the same moves beforehand. The valence-band top and the gap of 1.41 eV are DD-RSH-CAM's by our DFT code for the crystal's own cell, whose atoms were relaxed likewise, but on a k-mesh and with its symmetry kept. That hardly changed the gap. DD-RSH-CAM's share of exact exchange falls from 100% at short range to 8% at long range, which is the inverse of the crystal's electronic permittivity, and is half way between at 0.4 Å.", "A carrier is widely spread in the hybrid. In so small a cell such a hole's exchange with itself and the size correction tend to make its level too deep, and it may really be shallow.", "At each structure's end our DFT code searched for a lower electronic state, with the net spin free. The atoms were held in that search, so it can miss a state that is lower only once they have moved. For the states that count it found none more than 0.03 eV lower.", "With r²SCAN+rVV10, VASP also relaxed the states that are stable or nearly so in a larger supercell, of 144 atoms whose images lie 15.6 Å apart, and corrected them likewise. That changed their energies by +0.02 eV at 0, −0.01 eV at −1 and +0.05 eV at −2. In that cell they and the perfect crystal were last relaxed with four k-points in place of one, which by itself changed their energies by up to 0.02 eV, except that a state with a trapped or a widely spread carrier kept one, and takes that change from a state without it. DD-RSH-CAM wasn't run in that cell, and its energies at those charges are given the same changes. Any other charge takes the change of the nearest one that was repeated.", "As the Fermi level rises through the gap, the defect's charge goes from 0 to −1, then −2. (0/−1) lies 0.20 eV above the valence-band top and 1.21 eV below the conduction-band bottom. (−1/−2) lies 0.45 eV above the valence-band top and 0.96 eV below the conduction-band bottom. No positive state was found to be stable in the gap.", "Counting from the valence-band top, the study from r²SCAN+rVV10's energies, in HSE06's gap of 1.5 eV, has (0/−2) at 0.26 eV. That puts (0/−2) 1.19 eV below HSE06's conduction-band bottom.", "At a charge of −2, it has 4 Ge at 2.01 to 2.06 Å, where S had 3 Ge at 2.43 Å, and lies 0.3 Å off the site, and one Ge atom has moved 1.5 Å towards the defect's site. At a charge of −1, with one unpaired electron, it has 4 Ge at 2.04 Å, where S had 3 Ge at 2.43 Å, and lies 0.3 Å off the site, and one Ge atom has moved 1.5 Å towards the defect's site. At a charge of 0, it has 3 Ge at 1.82 to 2.01 Å, where S had 3 Ge at 2.43 Å, and lies 0.4 Å off the site, and one Ge atom has moved 0.9 Å towards the defect's site.", "The defect's own relaxation in DD-RSH-CAM gained 0.02 eV at 0, 0.02 eV at −1 and 0.02 eV at −2. At a charge of −1 a carrier has a wide orbital, which in so small a cell gains up to 0.13 eV too much by exchange with itself, so it may be bound that much less.", "The following capture's numbers are only for information, and aren't settled, since a carrier has a wide orbital, which so small a cell confines. At a charge of −1 the defect can capture an electron from the conduction-band bottom, which frees 0.96 eV. The atoms then move, by 4.9 amu^½ Å in mass-weighted distance, and give 0.10 eV to phonons, so the emission peaks at 0.86 eV. Of that relaxation, 0.05 eV is the correction for the cell's size, mostly for the ions' polarisation beyond it. The motion and its forces are only those within the cell. They relax too little within the cell for the phonons' energy to be told from noise, but by a classical estimate the band is 0.17 eV wide at half its height at 300 K. As it came, that energy is 23 meV, for a Huang–Rhys factor of 4.1, which is only for information. The two states' parabolas cross 2.0 eV up, which is the classical barrier to capture without light. Any error in DD-RSH-CAM's gap passes into these energies."]}, "run_times": ["HSE06 single point, with a search for lower states, in our DFT code, 2 runs (64 atoms): 209 to 609 s each on 8 vCPUs (AMD EPYC, Intel Xeon).", "HSE06 relaxation, with a search for lower states, in our DFT code, 5 runs (64 atoms): 1,083 to 2,907 s each on 8 vCPUs (AMD EPYC, Intel Xeon).", "HSE06 band edges of the host in our DFT code, 2 runs (16 atoms): 51 to 62 s each on 16 vCPUs (AMD EPYC, Intel Xeon).", "HSE06 relaxation of the host's own cell in our DFT code (16 atoms): 236 s on 8 vCPUs (Intel Xeon).", "DD-RSH-CAM single point, with a search for lower states, in our DFT code, 2 runs (64 atoms): 284 to 1,499 s each on 8 vCPUs (Intel Xeon).", "DD-RSH-CAM relaxation, with a search for lower states, in our DFT code, 5 runs (64 atoms): 552 to 4,551 s each on 8 vCPUs (AMD EPYC, Intel Xeon).", "DD-RSH-CAM band edges of the host in our DFT code, 2 runs (16 atoms): 79 to 171 s each on 16 vCPUs (AMD EPYC, Intel Xeon).", "DD-RSH-CAM relaxation of the host's own cell in our DFT code (16 atoms): 495 s on 8 vCPUs (Intel Xeon).", "HSE06 single point of a reference in our DFT code, 2 runs (4 to 32 atoms): 16 to 67 s each on 8 vCPUs (AMD EPYC).", "r²SCAN+rVV10 single point, with a search for lower states, in our DFT code, 3 runs (64 atoms): 50 to 185 s each on 8 vCPUs (AMD EPYC, Intel Xeon).", "r²SCAN+rVV10 single point of a reference in our DFT code, 2 runs (4 to 32 atoms): 9 to 10 s each on 8 vCPUs (Intel Xeon)."]}